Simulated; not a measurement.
{"formula": "Cu(NH3)2CO3", "space_group": "P2_1/c", "property": "orbital make-up of the electronic states", "method": {"name": "r²SCAN+U+rVV10 (U = 3 eV on Cu), with Löwdin's projections of the states", "program": "our DFT code", "known_error": "In our tests on eleven compounds of Cr to Ni, VASP's U, which acts on other orbitals than our DFT code's, gave the d states 1 to 9 points more of the valence edge, in one made the lowest empty state another band's, and moved the d states' centre up by up to 0.4 eV and the anion's p down by up to 0.6 in the five where those were compared, while another choice of orbitals often changes a share by 10 to 60% of itself."}, "notes": ["Our DFT code projects the states on free atoms' orbitals, made orthogonal by Löwdin's method, and our own script averages over energy, so counts and shares are approximate.", "A shell's centre is the mean energy of the middle 80% of its filled states, over all its element's atoms, and its marks are the means around their 10% and 90% points. Its count includes its share of the bonds, so a formally empty shell has one too.", "What a shell has below the lowest energy that is counted, as in the 2s bands of N, O and F, is left out, so its count can be short.", "Energies are from the valence-band top, and states are counted down to −12 eV. A shell may have gaps between its marks, so its centre is a mean and needn't be a level. Weight in a distant band can pull a mark far out, and the centre too.", "The U lowers the filled states of the shell that it acts on and raises the empty ones, so these figures depend on its size.", "The shares of the highest filled and the lowest empty state are means over any states that are degenerate with them. Those within 0.3 eV can differ, since a flatter band nearby can outweigh that state.", "The rest of the states lies in shells that aren't named, such as most elements' outer s, or in no orbital, as between the atoms. Most metals' empty p shells aren't projected on, so their neighbours' counts and shares take in part of that weight.", "The remaining notes are on the crystal's structure and ground state.", "In our tests on ten oxides and oxychlorides of divalent Cu, the gap in r²SCAN with a U missed measured ones by 0.4 eV on average, and was from 1.0 too narrow to 0.4 too wide.", "r²SCAN+U+rVV10 can choose the wrong magnetic order, or give one to a crystal that really has none."], "caution": "The crystal's structure or ground state is in some doubt; see the notes after the results.", "values": {"filled_shells": {"Cu 3d": {"electrons_per_atom": 9.3, "centre_eV": -3.32, "lower_mark_eV": -5.6, "upper_mark_eV": -1.6}, "C 2p": {"electrons_per_atom": 1.4, "centre_eV": -6.32, "lower_mark_eV": -7.5, "upper_mark_eV": -4.7}, "O 2p": {"electrons_per_atom": 4.8, "centre_eV": -3.56, "lower_mark_eV": -7.6, "upper_mark_eV": -1.1}, "N 2p": {"electrons_per_atom": 4.4, "centre_eV": -5.72, "lower_mark_eV": -7.6, "upper_mark_eV": -2.2}, "H 1s": {"electrons_per_atom": 0.4, "centre_eV": -6.99, "lower_mark_eV": -8.0, "upper_mark_eV": -5.1}}, "shares_within_0.3_eV_of_the_valence_band_top_percent": {"O 2p": 60, "N 2p": 19, "Cu 3d": 17, "the rest": 4}, "shares_within_0.3_eV_of_the_conduction_band_bottom_percent": {"Cu 3d": 60, "O 2p": 20, "N 2p": 14, "the rest": 5}, "shares_of_the_highest_filled_state_percent": {"O 2p": 60, "N 2p": 19, "Cu 3d": 16, "the rest": 3}, "shares_of_the_lowest_empty_state_percent": {"Cu 3d": 61, "O 2p": 19, "N 2p": 14, "the rest": 5}}, "structure": {"cell": {"a": 5.598, "b": 10.552, "c": 7.182, "beta": 96.78}, "sites": [["Cu", "4e", 0.1343, 0.0717, 0.1903], ["C", "4e", 0.2694, 0.2541, 0.518], ["O", "4e", 0.0628, 0.2436, 0.0841], ["O", "4e", 0.3512, 0.1563, 0.4472], ["O", "4e", 0.3858, 0.139, 0.0346], ["N", "4e", 0.185, 0.5384, 0.2213], ["N", "4e", 0.2645, 0.6012, 0.7349], ["H", "4e", 0.1343, 0.6637, 0.7624], ["H", "4e", 0.1813, 0.0211, 0.6088], ["H", "4e", 0.2895, 0.0062, 0.8279], ["H", "4e", 0.2776, 0.6173, 0.1909], ["H", "4e", 0.348, 0.6331, 0.6247], ["H", "4e", 0.3904, 0.6026, 0.8504]], "relaxed_in": "r²SCAN+U+rVV10 (U = 3 eV on Cu)", "starting_structure": "a calculated one from the Materials Project"}, "ground_state": {"method": "r²SCAN+U+rVV10", "program": "our DFT code", "energy_above_hull_meV_per_atom": 38, "magnetic_order": "antiferromagnetic"}, "notes_on_the_results": {"notes": ["The remaining notes are on the crystal's structure and ground state.", "The lowest calculated mixture of competing phases rests on the fitted energy of Cu, with which that metal's compounds are usually off by 0.1 eV for each of its atoms, and seldom by over 0.3. Alloys and other metal-rich compounds of Cu are left out in r²SCAN+U+rVV10, and one of them might lower the mixture.", "The electrons with a U may settle in several states, and this is the lowest that a search found in this cell."]}, "run_times": {"this_property": ["Our DFT code, r²SCAN+U+rVV10 single point with density of states (52 atoms, 60 k-points, 480-point k-mesh for the density of states, spin-polarised): 8.6 min on 16 vCPUs (AMD EPYC)."]}}